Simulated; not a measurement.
{"formula": "In5S7", "space_group": "C2/m", "property": "orbital make-up of the electronic states", "method": {"name": "r²SCAN, with Löwdin's projections of the states", "program": "our DFT code", "known_error": "In our tests on 61 crystals, our DFT code and VASP agreed within 0.05 eV on a centre and 1 point on a share nine times in ten, but another choice of orbitals often changes a share by 10 to 60% of itself, and typically moves a centre by 0.1 eV, or by 0.3 for an early metal's d and 0.7 for a metal's p."}, "notes": ["Our DFT code projects the states on free atoms' orbitals, made orthogonal by Löwdin's method, and our own script averages over energy, so counts and shares are approximate.", "A shell's centre is the mean energy of the middle 80% of its filled states, over all its element's atoms, and its marks are the means around their 10% and 90% points. Its count includes its share of the bonds, so a formally empty shell has one too.", "Energies are from the Fermi level, and states are counted down to −17 eV. A shell may have gaps between its marks, so its centre is a mean and needn't be a level. Weight in a distant band can pull a mark far out, and the centre too.", "Densities of states are of both spins, and are converged to about 5%, except beside narrow peaks and in dips. Those at the Fermi level are averaged over about 0.1 eV, so beside a steep edge they take in its tail.", "The rest of the states lies in shells that aren't named, such as most elements' outer s, or in no orbital, as between the atoms.", "These states are calculated without spin–orbit coupling, which would split In 5p."], "values": {"filled_shells": {"In 5s": {"electrons_per_atom": 1.0, "centre_eV": -6.82, "lower_mark_eV": -12.8, "upper_mark_eV": -2.2}, "In 5p": {"electrons_per_atom": 1.5, "centre_eV": null, "lower_mark_eV": null, "upper_mark_eV": -3.1}, "S 3p": {"electrons_per_atom": 4.6, "centre_eV": -3.89, "lower_mark_eV": -6.7, "upper_mark_eV": -2.2}}, "states_at_the_fermi_level_per_eV_per_atom": 0.092, "mean_states_per_eV_per_atom_in_ranges_from_the_fermi_level": {"−1.5 to 0 eV": 0.056, "−0.3 to 0 eV": 0.071, "0 to 0.3 eV": 0.23, "0 to 1.5 eV": 0.29}, "shares_at_the_fermi_level_percent": {"In 5s": 44, "S 3p": 34, "In 5p": 12, "the rest": 10}, "states_at_the_fermi_level_per_eV_per_atom_of_its_element": {"In 5s": 0.098, "In 5p": 0.026, "S 3p": 0.053}}, "structure": {"cell": {"a": 12.729, "b": 3.791, "c": 11.474, "beta": 97.62}, "sites": [["In", "2a", 0, 0, 0], ["In", "4i", 0.3013, 0, 0.1511], ["In", "4i", 0.375, 0, 0.5621], ["S", "2c", 0, 0, 0.5], ["S", "4i", 0.0629, 0, 0.8041], ["S", "4i", 0.2409, 0, 0.3604], ["S", "4i", 0.3467, 0, 0.93]], "relaxed_in": "r²SCAN", "starting_structure": "a calculated one from the Alexandria database"}, "ground_state": {"method": "r²SCAN", "program": "our DFT code", "energy_above_hull_meV_per_atom": 84, "magnetic_order": "none"}, "notes_on_the_results": {"notes": ["Part of In 5p lies far down, among the s bands, which pull its lower mark down to −14.4 eV, and can pull its centre too, which comes out at −7.40 eV, so neither is given as a value.", "Within 1.5 eV of the Fermi level the density of states, per eV and atom and averaged over about 0.1 eV, is highest (0.42) at the upper end of that range. Unaveraged, it is under 0.002, as in a gap or a very light band, from about −1.64 to −1.04 eV."]}, "run_times": {"this_property": ["Our DFT code, r²SCAN single point with density of states (12 atoms, 300 k-points, 1,944-point k-mesh for the density of states): 58 s on 16 vCPUs (AMD EPYC)."]}}